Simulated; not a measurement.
{"formula": "ZnGa2GeN4", "space_group": "I-42m", "property": "point defect", "of": {"defect": "Al on Ge's site"}, "method": {"name": "HSE06 supercell at one k-point, with the atoms held where r²SCAN left them after a search in PBEsol, and corrected for its size", "program": "VASP 6.6.1, with our DFT code for the band gap and the permittivities, and pydefect 0.10.1 for the correction", "known_error": "Only two deep acceptors' levels were checked, which were 0.06 and 0.13 eV deeper than measured; it binds localised holes less deeply than our study in r²SCAN, by up to 2 eV in the widest gaps."}, "notes": ["Charges from +1 to −1 were calculated, in a supercell of 80 atoms whose images lie 10.0 Å apart. There, at one mean-value k-point, away from Γ, VASP relaxed nine defect structures with PBEsol, and then, with r²SCAN, the best at each charge that the defect held. A relaxation stops, often at its first step in the second functional, once it is predicted to gain under 4 meV more in the first or 8 meV in the second, and that gain is counted. One that runs out of steps may have up to 50 meV left. The size correction (after Kumagai and Oba) uses a static permittivity of 9.9 to 10.1 by axis.", "This Al has no valence electron left to give once the defect's charge is −1, so at +1 the further holes are on the host's atoms. Only the nearest neighbours are listed, so longer bonds may be left out.", "The remaining notes are on the crystal's structure and ground state.", "The gap in r²SCAN is typically 20 to 30% too narrow, by our tests."], "caution": "Some of these results are doubtful; see the notes after them.", "structure": {"cell": {"a": 4.524, "c": 8.867}, "sites": [["Zn", "2a", 0, 0, 0], ["Ga", "4d", 0, 0.5, 0.25], ["Ge", "2b", 0, 0, 0.5], ["N", "8i", 0.234, 0.234, 0.3748]], "relaxed_in": "r²SCAN", "starting_structure": "a calculated one from the Alexandria database"}, "values": {"host_band_gap_eV": 2.99, "stable_charges": null, "transition_levels": [{"charges": "+1/0", "above_valence_band_eV": null, "below_conduction_band_eV": null}, {"charges": "0/-1", "above_valence_band_eV": null, "below_conduction_band_eV": null}]}, "ground_state": {"method": "r²SCAN", "program": "our DFT code", "energy_above_hull_meV_per_atom": 6, "magnetic_order": "none"}, "notes_on_the_results": {"notes": ["VASP then ran HSE06 on three of the defect's structures and on the perfect cell, with the atoms held. Those are the states that were stable in r²SCAN or might become so, and the hybrid hasn't tested any other charge. The valence-band top is the perfect cell's highest level, moved by r²SCAN's step from its k-point to the true top, and the gap of 3.0 eV is HSE06's by our DFT code.", "As the Fermi level rises through the gap, the defect's charge seems to go from +1 to 0, then −1. (+1/0) isn't settled: at a charge of 0, the study in r²SCAN, with self-interaction taken out, traps its hole, and the hybrid binds it less than that study does, and by under 0.6 eV if at all, on a structure from that study. The charge of +1 may not be stable at all, since the state at a charge of 0 may lie lower. (0/−1) isn't settled: at a charge of 0, the study in r²SCAN, with self-interaction taken out, traps its hole, and the hybrid binds it less than that study does, and by under 0.6 eV if at all, on a structure from that study. Whatever that state's energy, the charges +1 and −1 cross 0.13 eV above the valence-band top and 2.86 eV below the conduction-band bottom, so the acceptor level is at least that deep.", "Counting from the valence-band top, the study from r²SCAN's energies, in the same gap, has (0/−1) at 0.37 eV. That study's energy at a charge of 0 isn't plain r²SCAN's, whose self-interaction tends to spread a carrier. The trapped hole's energy is taken from its orbital, as calculated in the same structure without that carrier.", "At a charge of −1, it has 4 N at 1.87 Å, where Ge had 4 N at 1.86 Å. At a charge of +1, it has 4 N at 1.80 to 1.86 Å, where Ge had 4 N at 1.86 Å, and lies 0.3 Å off the site, and 2 N atoms have moved 0.7 to 0.8 Å off their sites, and two N have formed a bond of 1.63 Å.", "With self-interaction taken out, the study in r²SCAN traps a hole 0.37 eV from the valence-band top, at a charge of 0. Methods can differ by half an eV or more on such a carrier, even on one structure.", "These further numbers aren't settled. A state at a charge of 0 isn't counted, since a carrier is bound less than in r²SCAN with its self-interaction taken out. If it is counted, then by HSE06's own states, at +1, 0 and −1, (+1/0) lies 0.02 eV above the valence-band top, and (0/−1) lies 0.25 eV above the valence-band top.", "No starting structure put a second hole into the first one's distortion, so a state with two may lie lower than any here, which would deepen its level or add one.", "HSE06 often makes so wide a gap too narrow, by a few tenths of an eV or, in the widest, by over 2 eV, so levels may lie further from one edge or both than is given, and one just inside the true gap may be missed."]}, "run_times": {"this_property": ["Our DFT code, r²SCAN single point (8 atoms, 5×5×5 k-mesh): 7 s on 4 vCPUs (AMD EPYC).", "Our DFT code, HSE06 single point (8 atoms, 5×5×5 k-mesh): 13 s on 16 vCPUs (AMD EPYC).", "Our DFT code, r²SCAN single point with band energies (8 atoms, 245 k-points, bands at 4 k-points): 8 s on 4 vCPUs (AMD EPYC).", "Our DFT code, r²SCAN DFPT Γ-point phonons, permittivity and Born charges with their ground state (8 atoms, 147 k-points, further k-points of its own for the field's response): 83 s on 4 vCPUs (Intel Xeon Platinum 8488C).", "pydefect, finite-size charge corrections, 13 runs: 2 to 4 s each on 4 vCPUs, summing to 34 s.", "Its runs, timed or not, include those on the perfect crystal, and the semilocal search for the defect's structures."]}}